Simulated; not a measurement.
{"formula": "CsPtAtO6", "space_group": "P312", "property": "electric field gradients and quadrupole couplings", "method": {"name": "r²SCAN", "program": "dft", "known_error": "In our tests on 74 crystals, 83 quadrupole couplings of various elements lay typically 10% from the measured ones, and within 25% four times in five, though small ones can be far off."}, "notes": ["The gradients are for atoms at rest. Vzz is the tensor's principal value of largest size. A coupling is the size of eQVzz/h, for the isotope's tabulated quadrupole moment Q (Stone, IAEA, INDC(NDS)-0833, 2021).", "Spin–orbit coupling is left out, which can move the gradients at and beside Pt and At. In our tests it moved some heavy elements' by next to nothing, and Bi's in Bi₂Se₃ by over half.", "We haven't compared a gradient at At with measurement, so the known error doesn't cover it.", "The remaining notes are on the crystal's structure and ground state.", "Nearly all the compounds of At from which the hull is built are copies of like elements' compounds, so a missing competing phase is likelier than usual.", "Spin–orbit coupling, left out unless a result names it, is strong in At. In our r²SCAN tests it raised four astatides' formation energies by 0.2 eV per At atom, lowered KAtF₄'s by as much, and narrowed the astatides' gaps by up to 0.9 eV.", "In our tests on compounds of Rh, Ir, Pd, Pt or Au with oxygen or a halogen, the gap in r²SCAN was typically 30 to 50% narrower than HSE06's, which may itself be too wide.", "With spin–orbit coupling a gap in r²SCAN is usually too narrow, so it needn't be nearer the real one than the gap without."], "values": {"sites": {"Cs": {"Vzz_1e21_V_per_m2": -15.1, "asymmetry": 0.0, "isotope": "133Cs", "quadrupole_coupling_size_MHz": 1.26, "highest_NQR_line_MHz": 0.269}, "Pt": {"Vzz_1e21_V_per_m2": null}, "At": {"Vzz_1e21_V_per_m2": 20.7, "asymmetry": 0.0}, "O": {"Vzz_1e21_V_per_m2": -14.8, "asymmetry": 0.61, "Vzz_axis": "at 86° to its shortest bond (to Pt)", "isotope": "17O", "quadrupole_coupling_size_MHz": 9.17, "highest_NQR_line_MHz": 2.59}}}, "structure": {"cell": {"a": 5.346, "c": 6.842}, "sites": [["Cs", "1a", 0, 0, 0], ["Pt", "1d", "1/3", "2/3", 0.5], ["At", "1f", "2/3", "1/3", 0.5], ["O", "6l", 0.0095, 0.3726, 0.661]], "relaxed_in": "r²SCAN", "starting_structure": "a guess, made by putting other elements into another crystal's structure, with its cell estimated from like compounds, by learned potentials and a fit to DFT's volumes"}, "ground_state": {"method": "r²SCAN", "program": "dft", "energy_above_hull_meV_per_atom": 73, "magnetic_order": "none"}, "notes_on_the_results": {"notes": ["In 10²¹ V/m², Vzz comes out as +3.58 (asymmetry 0.00) at Pt. That isn't given as a value, since it's what is left of large parts that cancel, on which our codes have disagreed.", "By Löwdin's projections, O's p orbital along the axis of Vzz holds 1.88 electrons, and the two across it 1.50 each on average. These counts move charge from anions to cations, so they compare only between sites with like neighbours, and to about 0.03 electron. In our tests such counts followed large changes of a gradient, but not always those of about 10%."]}, "run_times": {"this_property": ["r²SCAN single point with electric field gradients (9 atoms, 294 k-points): 27 s on 4 vCPUs (Intel Xeon).", "r²SCAN single point (9 atoms, 294 k-points): 27 s on 4 vCPUs (Intel Xeon).", "Together these used 3.6 vCPU-minutes."]}}